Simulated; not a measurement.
{"material": "amorphous Ga₃₁In₂₉Sn₂₁Zn₁₉ oxide", "family": "amorphous oxide semiconductors", "design": {"base": "In", "second": "Ga", "second_percent": 31, "third": "Zn", "third_percent": 19, "fourth": "Sn", "fourth_percent": 21}, "nominal_atomic_percent": {"Ga": 12.35, "In": 11.55, "O": 60.16, "Sn": 8.37, "Zn": 7.57}, "method": "One cell of this glass, which learned potentials quenched from the melt and DFT then relaxed. One cell's values scatter about the glass's. Springs kept the hot anions from pairing. So fast a quench leaves more disorder than a real glass has, and the composition may really crystallise or unmix. VASP then calculated the cells in r²SCAN+rVV10 at one k-point, without spin. A cell counts as relaxed if no force is over 0.15 eV/Å. A learned potential proposes how the ions follow a strain or a field, and directions in which it slides are pinned. That can leave one cell's modulus a fifth too high. The moduli are Voigt's averages, an upper bound. Neighbours are counted within 1.32 times the cation's usual distance to its three nearest anions, and their means are over the cations. The mean bond length averages each kind of bond's median. The formation energy is from the elements' crystals and molecules, whose runs had their own cutoff and k-meshes, with no correction. The electrons' responses are plain r²SCAN's. ε∞ is from our DFT code, by perturbation theory on a 3×3×3 mesh, with the cells as VASP had relaxed them. The ions' part of κ is VASP's, with Born charges from a finite field at one k-point. The spectrum is VASP's, of independent electrons on a 3×3×3 mesh, with the empty bands raised by HSE06's shift. Tauc's line is fitted where α is 30,000 to 200,000 per cm, and no gap is given where it ends well below the cells' lowest transitions. The index is at 633 nm, from our DFT code's ε∞, with that spectrum's dispersion.", "check_against_measurements": {"summary": "Against measurements on dense films and bulk glasses of oxides and oxynitrides, this method's mean error, and its root-mean-square error in a change, were: density 1% low and 5% (45 cases); Young's modulus 18% low and 21% (29 cases); index 1% high and 3% (34 cases); dielectric constant κ 3% low and 37% (76 cases); Tauc gap 13% low and 23% (31 cases, and 1 with no value). Over amorphous materials of all sorts, they were 1% high and 2% for 50 bond lengths, and 1% high and 13% for 53 coordination numbers. No formation energy or thermal conductivity was compared. Those cases had ε∞ from VASP's finite field at one k-point, so the index and κ with our DFT code's ε∞ haven't been compared with measurements.", "properties": {"density": {"bar": "met", "least_change_taken_as_resolved": "12%"}, "Young's modulus": {"bar": "missed, with an error in a change of 21% (23% among films), against a bar of 11% and 64% for predicting no change", "least_change_taken_as_resolved": "26%"}, "refractive index": {"bar": "missed, with an error in a change of 4.1% among films, against a bar of 3.5% and 19% for predicting no change", "least_change_taken_as_resolved": "7%"}, "dielectric constant κ": {"bar": "missed, with an error in a change of 37% (45% among films), against a bar of 15% and 90% for predicting no change", "least_change_taken_as_resolved": "57%"}, "mean bond length": {"bar": "missed, with an error in a change of 2.7% among films, against a bar of 2% and 22% for predicting no change", "least_change_taken_as_resolved": "4%"}, "mean coordination number": {"bar": "missed, with an error in a change of 13% (15% among films), against a bar of 10% and 69% for predicting no change", "least_change_taken_as_resolved": "17%"}}}, "atoms_in_the_cell": {"Ga": 12, "In": 12, "O": 60, "Sn": 8, "Zn": 8}, "density_g_per_cm3": 5.967, "youngs_modulus_gpa": 93.021, "mean_coordination": 4.925, "mean_bond_length_angstrom": 2.029, "formation_energy_ev_per_atom": -1.797, "static_dielectric_constant": 13.384, "refractive_index": 2.052, "bulk_modulus_gpa": 84.846, "shear_modulus_gpa": 35.308, "electronic_dielectric_constant": 4.018, "hse06_gap_between_levels_at_gamma_ev": 2.67, "failures": [], "structure_from_the_learned_potential": {"cubic_cell_side_angstrom": 10.907, "positions_angstrom": {"Ga": [[2.869, 7.496, 9.208], [5.593, 10.725, 10.101], [1.729, 9.539, 7.024], [8.262, 1.814, 9.966], [8.056, 4.898, 3.1], [2.942, 3.307, 2.903], [2.29, 6.03, 4.019], [1.32, 2.441, 0.588], [0.659, 1.157, 4.319], [1.281, 7.799, 1.286], [10.347, 3.895, 8.83], [4.0, 0.212, 5.1]], "In": [[4.536, 7.876, 6.359], [6.746, 4.634, 7.097], [9.96, 9.709, 3.252], [5.769, 2.301, 1.655], [9.936, 7.082, 9.669], [0.87, 10.217, 10.26], [10.417, 0.888, 7.369], [9.202, 9.014, 7.166], [4.262, 5.439, 0.922], [3.173, 3.43, 6.071], [6.339, 2.6, 4.598], [8.627, 9.827, 0.092]], "O": [[6.366, 4.354, 3.264], [4.94, 1.25, 0.07], [8.097, 7.812, 10.419], [9.854, 7.121, 7.599], [8.44, 9.018, 2.018], [10.681, 3.196, 1.236], [1.068, 10.24, 4.031], [8.613, 6.359, 4.068], [8.965, 8.825, 4.973], [3.27, 5.854, 10.049], [8.263, 5.531, 1.368], [2.14, 4.146, 4.396], [1.874, 7.768, 7.642], [8.44, 0.099, 6.928], [7.797, 3.368, 5.905], [5.998, 6.437, 0.253], [9.941, 0.867, 3.408], [7.858, 2.902, 0.577], [0.43, 9.515, 1.5], [1.832, 1.678, 2.976], [5.044, 0.149, 8.328], [3.714, 5.289, 2.832], [6.108, 7.558, 3.064], [1.036, 3.0, 9.652], [10.057, 9.419, 9.414], [10.787, 6.8, 0.568], [5.11, 4.054, 5.813], [1.061, 6.588, 2.741], [5.623, 0.943, 5.712], [1.906, 0.665, 0.53], [2.866, 1.401, 5.99], [3.745, 7.059, 4.651], [0.052, 9.971, 6.518], [1.911, 8.396, 10.418], [1.651, 0.014, 8.383], [5.444, 3.888, 0.253], [0.707, 5.554, 9.07], [7.402, 0.19, 9.782], [3.672, 2.892, 8.454], [7.282, 1.633, 2.894], [9.348, 3.662, 3.486], [10.398, 4.406, 7.027], [9.442, 0.837, 0.454], [4.505, 2.398, 3.326], [5.607, 9.067, 10.724], [4.516, 7.728, 8.413], [9.618, 2.167, 8.753], [7.135, 8.808, 7.911], [6.989, 3.16, 9.027], [0.873, 6.601, 5.226], [9.234, 4.912, 9.92], [6.284, 6.504, 5.846], [2.879, 8.608, 1.96], [3.38, 9.697, 6.242], [3.971, 10.437, 3.416], [0.095, 2.048, 5.78], [6.794, 5.813, 8.775], [5.994, 9.213, 5.504], [2.451, 5.002, 7.225], [2.703, 3.575, 1.038]], "Sn": [[2.213, 10.528, 2.346], [0.648, 6.095, 7.084], [7.28, 7.829, 4.652], [6.296, 7.686, 9.448], [7.261, 4.724, 10.537], [6.515, 10.577, 7.004], [2.408, 4.328, 9.134], [9.128, 2.105, 2.083]], "Zn": [[10.233, 5.028, 0.938], [4.38, 8.462, 3.151], [3.287, 0.97, 7.936], [10.432, 6.646, 3.884], [7.36, 7.413, 1.467], [5.178, 5.535, 4.285], [9.662, 3.445, 5.46], [5.204, 2.624, 9.587]]}}, "structure_relaxed_by_dft": {"cubic_cell_side_angstrom": 10.895, "positions_angstrom": {"Ga": [[2.864, 7.498, 9.193], [5.559, 10.708, 10.11], [1.722, 9.533, 6.979], [8.242, 1.81, 9.953], [8.042, 4.889, 3.093], [2.952, 3.301, 2.903], [2.289, 6.019, 4.015], [1.33, 2.43, 0.587], [0.707, 1.163, 4.348], [1.261, 7.78, 1.278], [10.338, 3.888, 8.823], [4.005, 0.221, 5.061]], "In": [[4.543, 7.874, 6.344], [6.737, 4.65, 7.085], [9.961, 9.707, 3.285], [5.78, 2.301, 1.661], [9.908, 7.071, 9.653], [0.861, 10.219, 10.234], [10.414, 0.892, 7.368], [9.184, 9.012, 7.175], [4.261, 5.436, 0.922], [3.173, 3.425, 6.073], [6.341, 2.601, 4.606], [8.643, 9.815, 0.121]], "O": [[6.348, 4.331, 3.246], [4.915, 1.251, 0.092], [8.078, 7.825, 10.417], [9.835, 7.113, 7.583], [8.43, 9.01, 2.052], [10.68, 3.191, 1.236], [1.103, 10.223, 4.045], [8.596, 6.35, 4.07], [8.955, 8.826, 4.981], [3.273, 5.853, 10.036], [8.256, 5.521, 1.36], [2.13, 4.135, 4.398], [1.865, 7.766, 7.619], [8.423, 0.118, 6.95], [7.795, 3.391, 5.897], [5.99, 6.43, 0.259], [9.96, 0.876, 3.428], [7.855, 2.889, 0.593], [0.412, 9.505, 1.513], [1.835, 1.676, 2.952], [5.039, 0.174, 8.326], [3.716, 5.273, 2.833], [6.099, 7.53, 3.057], [1.045, 2.985, 9.633], [10.04, 9.41, 9.395], [10.749, 6.794, 0.564], [5.106, 4.062, 5.81], [1.052, 6.548, 2.722], [5.613, 0.957, 5.716], [1.922, 0.65, 0.519], [2.835, 1.397, 5.939], [3.737, 7.06, 4.647], [0.035, 9.969, 6.487], [1.888, 8.394, 10.399], [1.638, 0.017, 8.356], [5.44, 3.881, 0.252], [0.708, 5.554, 9.067], [7.379, 0.173, 9.829], [3.661, 2.888, 8.421], [7.291, 1.619, 2.91], [9.353, 3.667, 3.478], [10.39, 4.41, 7.017], [9.47, 0.828, 0.46], [4.507, 2.371, 3.34], [5.509, 9.034, 10.707], [4.515, 7.705, 8.391], [9.613, 2.157, 8.754], [7.107, 8.803, 7.908], [6.985, 3.141, 9.018], [0.864, 6.601, 5.213], [9.218, 4.908, 9.907], [6.288, 6.507, 5.836], [2.863, 8.575, 1.959], [3.394, 9.696, 6.226], [3.989, 10.418, 3.375], [0.112, 2.065, 5.797], [6.788, 5.809, 8.77], [5.999, 9.221, 5.482], [2.447, 5.006, 7.217], [2.712, 3.582, 1.027]], "Sn": [[2.21, 10.505, 2.336], [0.646, 6.095, 7.072], [7.278, 7.834, 4.637], [6.277, 7.677, 9.448], [7.251, 4.714, 10.528], [6.502, 10.572, 6.998], [2.408, 4.328, 9.126], [9.136, 2.095, 2.09]], "Zn": [[10.224, 5.017, 0.941], [4.378, 8.444, 3.132], [3.274, 0.963, 7.899], [10.417, 6.605, 3.867], [7.366, 7.4, 1.472], [5.176, 5.542, 4.271], [9.664, 3.452, 5.446], [5.187, 2.61, 9.569]]}}, "run_times": ["r²SCAN response to a field in our DFT code, 4 runs (100 to 101 atoms): 27 to 30 s each on one H100."]}